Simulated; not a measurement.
{"formula": "TlSeO4", "space_group": "R32", "property": "refractive index and optical absorption", "method": {"name": "r²SCAN by independent particles, moved to HSE06's gap, without excitons, local fields, phonons or spin–orbit coupling", "program": "dft", "known_error": "In our tests on 54 crystals with direct gaps over 1.2 eV, it missed the refractive index measured below the gap by 3% on average, while Abbe numbers were about a quarter too high, and absorption near the edge was often only half the measured."}, "notes": ["If p, d or f levels of Tl form a band edge, spin–orbit coupling mixes them, which can brighten a weak or forbidden transition, though not one that parity forbids.", "The onsets share the error of HSE06's gap. In our tests on 150 semiconductors to which it gave 1 to 4 eV, HSE06 missed the measured gap by 0.3 eV on average, and was up to about 1 eV too narrow in ionic ones.", "Coordinates of k are in the reciprocal axes of the conventional cell.", "The remaining notes are on the crystal's structure and ground state.", "The gap in r²SCAN is typically 20 to 30% too narrow, by our tests."], "caution": "The crystal's structure or ground state is in some doubt; see the notes after the results.", "structure": {"cell": {"a": 5.048, "c": 26.439}, "sites": [["Tl", "3a", 0, 0, 0], ["Tl", "3b", 0, 0, 0.5], ["Se", "6c", 0, 0, 0.2424], ["O", "6c", 0, 0, 0.3037], ["O", "18f", 0.0036, 0.6917, 0.2214]], "relaxed_in": "r²SCAN", "starting_structure": "a calculated one, made by putting other elements into a structure from the Materials Project or the Crystallography Open Database and relaxing it with the learned potential PET-OMat"}, "values": {"refractive_index_at_long_wavelengths": 1.88, "electronic_permittivity": 3.55, "refractive_index_at_589_nm": 1.93, "refractive_index_at_589_nm_by_polarisation": {"across c": 1.92, "along c": 1.97}, "birefringence_at_long_wavelengths": 0.043, "birefringence_at_589_nm": 0.051, "abbe_number": 24, "onset_of_direct_absorption_at_1_per_μm_eV": 3.9, "onset_above_band_gap_eV": 0.97, "onset_of_direct_absorption_at_10_per_μm_eV": 4.09, "direct_absorption_at_589_nm_per_μm": 0, "efficiency_of_an_ideal_solar_cell_0.5_μm_thick_by_direct_absorption_percent": 0.1}, "ground_state": {"method": "r²SCAN", "program": "dft", "energy_above_hull_meV_per_atom": 20, "magnetic_order": "none"}, "notes_on_the_results": {"notes": ["Every transition is moved up by 1.15 eV, which makes the least direct gap 3.78 eV, as in HSE06. The band gap in HSE06 is 2.93 eV, and without phonons nothing is absorbed between the two.", "The transition across r²SCAN's least direct gap, at the zone-boundary point k = (0, 0, 1.5), is weak: its Kane energy 2|p|²/m is 0.18 eV, as a mean over polarisations (0.27 across c and 0.00 along c). That is summed over the 2 transitions within about 0.03 eV of the lowest. The first transition at that point whose mean Kane energy is 1 eV or more lies 0.44 eV higher.", "The polarisations' onsets lie close together: their spread, from where one reaches 1 per μm to where all do, is 0.04 eV.", "Up to 11 eV, the mean ε₂, smoothed by 0.1 eV, has 8 peaks, of which the lowest in energy and the most prominent are 1.1 at 4.1 eV, 3.3 at 4.9 eV, 2.9 at 6.4 eV and 4.4 at 8.0 eV.", "Sunlight (AM1.5G) offers 2.3 mA/cm² above the band gap of 2.93 eV, of which a film 500 nm thick on a mirror, with no reflection at its front, absorbs 0.1 by direct transitions. With only the radiative loss of a perfect absorber with that gap, a film's efficiency would be 0.1%. With so indirect a gap a real film also absorbs with a phonon's help, as silicon does, and could be far more efficient.", "The remaining notes are on the crystal's structure and ground state.", "The crystal lies 20 meV per atom above another structure of this formula, one built by analogy with a form of KTlSe₂O₈, in space group R-3."]}, "run_times": {"this_property": ["HSE06 single point with band energies (12 atoms, 49 k-points, bands at 3 k-points): 33 s on 16 vCPUs (Intel Xeon).", "r²SCAN single point with independent-particle optics (12 atoms, 108 k-points, 94 bands, k·p interpolation between the k-points): 47 s on 4 vCPUs (Intel Xeon).", "r²SCAN single point with independent-particle optics (12 atoms, 108 k-points, 1 k-point for the optics, 21 empty bands): 18 s on 4 vCPUs (Intel Xeon).", "Together these used 13 vCPU-minutes."]}}